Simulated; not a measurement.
{"formula": "In6AsO12", "space_group": "R-3", "property": "electric field gradients and quadrupole couplings", "method": {"name": "r²SCAN", "program": "dft", "known_error": "In our tests on 74 crystals, none a known magnet or with a U, 83 quadrupole couplings lay typically 10% from the measured ones, but small ones can be far off, and in four salts with nearly degenerate d orbitals Fe's Mössbauer splittings were mostly 1.6 to 3 times too large."}, "notes": ["The gradients are for atoms at rest. Vzz is the tensor's principal value of largest size. A coupling is the size of eQVzz/h, for the isotope's tabulated quadrupole moment Q (Stone, IAEA, INDC(NDS)-0833, 2021). A site's number counts its element's sites in the structure's order.", "Spin–orbit coupling is left out, which can move the gradients at and beside In. In our tests it moved some heavy elements' by next to nothing, and Bi's in Bi₂Se₃ by over half.", "The gradients are those of the magnetic state, whose order, uneven filling of the orbitals or slight distortion can give a site a gradient or an asymmetry that the structure's symmetry forbids. Where it makes a site's atoms differ, the largest is given. An NQR line leaves out the hyperfine field of that order, which would split it.", "The remaining notes are on the crystal's structure and ground state.", "r²SCAN can give a metal moments that are too large, or that the real one lacks, and can choose the wrong order."], "caution": "Some of these results are doubtful; see the notes after them.", "structure": {"cell": {"a": 9.364, "c": 8.964}, "sites": [["In", "18f", 0.0423, 0.2552, 0.6486], ["As", "3a", 0, 0, 0], ["O", "18f", 0.0256, 0.2237, 0.399], ["O", "18f", 0.0357, 0.181, 0.8887]], "relaxed_in": "r²SCAN", "starting_structure": "a calculated one from the Alexandria database"}, "values": {"sites": {"In": {"Vzz_1e21_V_per_m2": -16.2, "asymmetry": 0.29, "isotope": "115In", "quadrupole_coupling_size_MHz": 302, "highest_NQR_line_MHz": 49.9}, "As": {"Vzz_1e21_V_per_m2": 0.74, "asymmetry": 0.0, "Vzz_axis": "along c", "isotope": "75As", "quadrupole_coupling_size_MHz": 5.56, "highest_NQR_line_MHz": 2.78}, "O1": {"Vzz_1e21_V_per_m2": -2.31, "asymmetry": 0.7, "isotope": "17O", "quadrupole_coupling_size_MHz": 1.43, "highest_NQR_line_MHz": 0.398}, "O2": {"Vzz_1e21_V_per_m2": 7.98, "asymmetry": 0.45, "isotope": "17O", "quadrupole_coupling_size_MHz": 4.94, "highest_NQR_line_MHz": 1.43}}}, "ground_state": {"method": "r²SCAN", "program": "dft", "energy_above_hull_meV_per_atom": 85, "magnetic_order": "ferromagnetic", "kind_of_order_is_decided_in_this_method": false}, "notes_on_the_results": {"notes": ["By Löwdin's projections, As's p orbital along the axis of Vzz holds 0.66 electrons, and the two across it 0.66 each on average. These counts move charge from anions to cations, so they compare only between sites with like neighbours, and to about 0.03 electron. In our tests an imbalance of under 0.2 electron followed the gradient poorly.", "At In, O1 and O2, a coarser mesh of k-points may change the gradient by up to a quarter, or by 0.04 × 10²¹ V/m² where it is small.", "The remaining notes are on the crystal's structure and ground state.", "The magnetic order is undecided, since a rougher run with opposed spins, which are slight within the atomic spheres, ended near or below parallel spins and wasn't followed up.", "The ground state's Fermi level lies about 0.1 eV below a gap of about 1.9 eV, with 1 hole between them for every 19 atoms. The crystal's carriers and moments are those of holes in its anions' p bands. A functional without exact exchange spreads such holes too far, and so can a hybrid on the same symmetric structure. A real crystal would probably trap them, on single anions or in bonds between two, and not be a magnetic metal."]}, "run_times": {"this_property": ["r²SCAN single point with electric field gradients, 2 runs (19 atoms, spin-polarised): 42 s (432 k-points) and 87 s (1,024 k-points) on 16 vCPUs (AMD EPYC).", "r²SCAN single point (19 atoms, 432 k-points, spin-polarised): 67 s on 16 vCPUs (AMD EPYC).", "Together these used 52 vCPU-minutes."]}}